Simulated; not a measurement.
{"step": "CCHCHCHC* → CCHCHCC* + H*", "face": "RhAl(110)", "about": "Part of a network of reactions for the thermal atomic layer deposition of RhAl on itself. The slab was cut from the crystal at rev-vdW-DF2's lattice (a = 2.990 Å), and is 6.4 Å thick, with its lowest 50% of atoms held and Al and Rh outermost. In rev-vdW-DF2 it had the lowest surface energy of 8 endings of 5 low-index faces that aren't polar, each in its smallest cell, at chemical potentials midway between those of the film's equilibria with its two neighbouring solids. In rev-vdW-DF2's tests of this slab with Cl, CO and an adatom, a finer k-mesh than the energies' moved an energy of adsorption by up to 0.04 eV (2.3%), a wider cell (where the site was the same) by 0.009 eV (0.5%), and more held layers by 0.06 eV (3.7%), where the percentages are of those energies' mean size.", "method": "Plane-wave PAW DFT in our DFT code. rev-vdW-DF2 made the structures and vibrations, from starts that learned potentials proposed, and r²SCAN+rVV10, optB88-vdW and RPBE are single points on those structures. optB88-vdW is close kin to rev-vdW-DF2, so their agreement shows little, and RPBE has no dispersion, so it binds large fragments too weakly. A star marks what is adsorbed. Each fragment is alone in its cell on a clean face, where a film that grows is crowded and rough. Energies are electronic, with no zero-point energy unless they say so. The slab is Al32Rh32, with its lowest 32 atoms held, in a cell of 1.01 nm² by 25 Å, with a dipole correction. Its k-mesh is 2×2 shifted for structures and 3×3 for energies, which are extrapolated from a Gaussian smearing of 0.2 eV. Each energy had a search for lower electronic states. rev-vdW-DF2's also tested for a magnet, and the other methods have spin only where it found one. Wavenumbers are with the slab held still, so by the reduced mass the stretch of a bond to one of its atoms is too low, by up to about half where that atom is much the lighter. Reactants and products are each at their lowest found, and apart, from runs that aren't among those timed here. Atoms count as bonded within 1.22 times the sum of their covalent radii plus 0.1 Å, and hollows of different stacking aren't told apart.", "search": "The learned potential PET-MAD began 18 scans and 40 guesses with the bonds half made, and refined the lowest, which it also tried at 24 other places. Another learned potential climbed from 32 copies of the lowest tops. DFT tried 4 of the lowest paths, and a lower one may exist. Moves between sites and conformers are taken to be faster than the step. One calculator jumped between all these structures, which is the likely cause of any warning on its trajectory's energy.", "known_errors": ["Against 15 barriers of small molecules on Ru, Rh, Ir and NiAl, derived from measurements (three are those of functionals that match molecular beams, one of them RPBE), the mean absolute error was 0.41 eV (46% of the mean size) in rev-vdW-DF2, 0.50 (55%) in r²SCAN+rVV10, 0.35 (39%) in optB88-vdW and 0.16 (18%) in RPBE. On average rev-vdW-DF2 put the 7 from the gas 0.56 eV (77%) too low, the 5 splittings on the surface 0.29 eV (31%) too low and the 3 recombinations 0.28 eV (22%) too high. In rev-vdW-DF2, 29 differences between them of over 0.2 eV (0.87 on average) were 58% off, and 86% had the right sign. So rev-vdW-DF2 missed our pass mark (0.2 eV and 25%, with differences under 50% off and 85% right in sign). RPBE met it. Trends between faces are barely tested. No measured case had a halogen, a precursor or a large ligand, or was on Mo or a silicide.", "A random 162 steps were searched again on PET-MAD alone, about three times as hard and from another seed. In rev-vdW-DF2 its top was over 0.1 eV lower (about 14% of a typical barrier) in 24, and that much higher in 11. Only 10 of the lower ones were converged saddles that lead to the products, and those were at most 0.5 eV lower.", "As a test of the program alone, VASP made r²SCAN+rVV10 single points on the same structures for 1099 steps of smaller fragments without spin. Its barriers differed from our DFT code's by a mean 0.004 eV (0.6% of their mean size), and by at most 0.03."], "outcome": "The top is a saddle that was converged on DFT's forces, with a negative curvature along its mode. DFT relaxations from its two sides gave the structures before and after it. Those could stop at 0.05 eV/Å, so either may be a shelf and no true minimum.", "top_above_the_reactants_eV": {"rev-vdW-DF2": 1.76, "r²SCAN+rVV10": 1.78, "optB88-vdW": 1.79, "RPBE": 1.94, "range": "0.18 eV, 10% of their mean size (0.03 eV without RPBE)"}, "reaction_energy_eV": {"rev-vdW-DF2": 0.52, "r²SCAN+rVV10": 0.49, "optB88-vdW": 0.52, "RPBE": 0.69, "range": "0.20 eV, 36% of their mean size (0.03 eV without RPBE)", "signs": "agree"}, "rates": {"about": "By transition-state theory, at kT/h over the highest in free energy of the top and the two sides, with no tunnelling, diffusion or count of equivalent paths. Where two fragments meet, a constant is per site, and is to be multiplied by both coverages. The adsorbate's atoms vibrate harmonically on a rigid slab, with imaginary modes and those under 50 cm⁻¹ raised to that, which understates the entropy of what is loosely bound.", "°C": [200, 300, 400], "forward": {"rev-vdW-DF2_zero_point_change_to_the_top_eV": -0.17, "rev-vdW-DF2_prefactor_over_the_top_at_300_°C_per_s": "4.6e+12", "log10_rate_constant_per_s": {"rev-vdW-DF2": [-4.4, -1.4, 0.8], "r²SCAN+rVV10": [-4.6, -1.5, 0.7], "optB88-vdW": [-4.7, -1.6, 0.5], "RPBE": [-6.3, -3.0, -0.6], "range": [1.9, 1.6, 1.4], "range_without_RPBE": [0.3, 0.2, 0.3]}}, "backward": {"rev-vdW-DF2_zero_point_change_to_the_top_eV": 0.0, "rev-vdW-DF2_prefactor_over_the_top_at_300_°C_per_s": "6.5e+12", "log10_rate_constant_per_s": {"rev-vdW-DF2": [-0.5, 1.8, 3.5], "r²SCAN+rVV10": [-1.0, 1.5, 3.2], "optB88-vdW": [-0.8, 1.6, 3.3], "RPBE": [-0.6, 1.8, 3.4], "range": [0.5, 0.3, 0.3], "range_without_RPBE": [0.5, 0.3, 0.3]}}}, "in_rev-vdW-DF2": {"apart": {"CCHCHCHC*": "C to 1 Al and 2 Rh (×2)", "CCHCHCC*": "C to 1 Al and 2 Rh (×2); C to 1 Rh", "H*": "H to 1 Al and 2 Rh"}, "along_the_path": {"before": {"eV_against_the_top_on_the_structures_mesh": -1.74, "parting_C6–H7_Å": 1.1, "bonded": "C to 1 Al and 2 Rh (×2)"}, "top": {"eV_against_the_top_on_the_structures_mesh": 0.0, "parting_C6–H7_Å": 1.45, "bonded": "C to 1 Al and 2 Rh (×2); C to 1 Rh; H to 1 Rh"}, "after": {"eV_against_the_top_on_the_structures_mesh": -0.42, "parting_C6–H7_Å": 2.45, "bonded": "C to 1 Al and 2 Rh (×2); C to 1 Rh; H to 1 Al and 1 Rh"}}, "at_the_top": {"bonds_to_the_slab_Å": {"C1–Rh(s)": [1.98, 2.16], "C1–Al(s)": [2.08], "C6–Rh(s)": [2.19], "H7–Rh(s)": [1.68], "C8–Rh(s)": [2.01, 2.45], "C8–Al(s)": [2.02]}, "own_bonds_Å": {"C1–C2": 1.4, "C2–H3": 1.1, "C2–C4": 1.4, "C4–H5": 1.09, "C4–C6": 1.4, "C6–C8": 1.35}, "bader_charge_e": -1.56, "bader_charges_e": {"C1": -0.77, "C2": -0.0, "H3": 0.06, "C4": 0.02, "H5": 0.06, "C6": -0.23, "H7": -0.0, "C8": -0.7}, "work_function_eV": {"clean": 5.05, "with_it": 4.55}, "d_band_centre_of_the_bonded_atoms_when_clean_eV": -1.61, "largest_move_of_a_slab_atom_Å": 0.35, "wavenumbers_cm-1": "723i 110 208 247 333 344 355 384 433 530 571 700 737 829 857 1012 1089 1171 1346 1372 1533 1623 3043 3097", "structure_Å": "C1 0.00 0.00 1.28; C2 -0.39 -0.07 2.63; H3 -0.18 0.77 3.29; C4 -1.15 -1.16 3.05; H5 -1.68 -1.20 4.00; C6 -1.32 -2.16 2.08; H7 0.02 -2.46 1.63; C8 -2.21 -2.87 1.35; Al(s) -1.48 0.74 0.03; Rh(s) 1.28 0.56 -0.12; Rh(s) -0.38 -1.79 0.14; Al(s) -3.28 -1.71 0.08; Rh(s) -2.09 -4.25 -0.10"}}, "run_times": ["a search for a fragment's poses with the learned potential PET-MAD (72 atoms): 305 s on 16 vCPUs (AMD EPYC).", "a search for a step's saddles with the learned potential PET-MAD (72 atoms): 582 s on 16 vCPUs (Intel Xeon).", "rev-vdW-DF2 search for a saddle and its ends in our DFT code, with the learned potential PET-MAD choosing the steps, 2 runs (72 atoms): 503 to 1,531 s each on 16 vCPUs (AMD EPYC, Intel Xeon).", "rev-vdW-DF2 relaxation of a slab in our DFT code (64 atoms): 21 s on 16 vCPUs (AMD EPYC).", "rev-vdW-DF2 single point on a slab in our DFT code, with a search for lower electronic states, 3 runs (64 to 72 atoms): 12 to 230 s each on 16 vCPUs (AMD EPYC).", "r²SCAN+rVV10 single point on a slab in our DFT code, with a search for lower electronic states, 2 runs (64 to 72 atoms): 72 to 108 s each on 16 vCPUs (AMD EPYC).", "optB88-vdW single point on a slab in our DFT code, with a search for lower electronic states, 2 runs (64 to 72 atoms): 21 to 32 s each on 16 vCPUs (AMD EPYC).", "RPBE single point on a slab in our DFT code, with a search for lower electronic states, 2 runs (64 to 72 atoms): 18 to 81 s each on 16 vCPUs (AMD EPYC, Intel Xeon).", "searches for saddles and their ends with a learned potential, and not DFT (72 atoms): 18 s on one shared H100.", "rev-vdW-DF2 force constants of an adsorbate by finite differences in our DFT code, 2 runs (72 atoms): 306 to 522 s each on 16 vCPUs (AMD EPYC, Intel Xeon)."]}